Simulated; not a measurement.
{"formula": "Cu2ZrTeS2", "space_group": "C2/m", "property": "Seebeck coefficient against doping and temperature", "of": {"carriers": "holes"}, "method": {"name": "Boltzmann equation at a constant relaxation time, on HSE06's bands with spin–orbit coupling, as our own script fitted them to its levels and r²SCAN's", "program": "The DFT code and BoltzTraP2 26.3.1", "known_error": "In our tests on 16 doped crystals with gaps under 1 eV in r²SCAN, it missed 66 measured coefficients by 20 μV/K in the median, and nine in ten by under 70. Our checks add no k-points between the lines that a note describes, so a value can occasionally be off by several times what they show, above all where many bands cross near an edge, as in a supercell."}, "notes": ["Each mass is that of one parabolic band with as many holes and the same conductivity or Seebeck coefficient. Those are of the holes alone, and count the undoped crystal's own among them.", "While one sign of carrier conducts, the coefficient depends on how the relaxation time changes with energy, and not on its length. The second set of values has scattering in proportion to the density of states, which in doped crystals missed measurements by more, nearly always falling short, and sometimes had the wrong sign.", "The highest power factor is sought among the dopings of 10¹⁷ to 10²¹ per cm³ that give the coefficient the carriers' own sign, and leave the Fermi level within 0.5 eV of the gap.", "Doping only moves the Fermi level in the static crystal's bands, which is crude at 10²¹ per cm³. Phonon drag and polarons are left out, and whether the crystal can be so doped or so heated isn't calculated.", "The remaining notes are on the crystal's structure and ground state.", "r²SCAN puts Cu's and Ag's filled d levels too high, so such a compound's gap is typically 0.6 to 1.1 eV too narrow, and can close."], "caution": "Some of these results are doubtful; see the notes after them.", "structure": {"cell": {"a": 19.519, "b": 3.905, "c": 7.324, "beta": 102.48}, "sites": [["Cu", "4i", 0.0468, 0, 0.163], ["Cu", "4i", 0.2902, 0, 0.5782], ["Zr", "4i", 0.3624, 0, 0.9624], ["Te", "4i", 0.2528, 0, 0.2208], ["S", "4i", 0.0747, 0, 0.8597], ["S", "4i", 0.4104, 0, 0.6835]], "relaxed_in": "r²SCAN", "starting_structure": "a calculated one from the Open Quantum Materials Database"}, "values": {"net_doping_per_cm3": [1e+18, 1e+19, 1e+20, 1e+21], "seebeck_coefficient_microvolt_per_K": {"300 K": [425, 232, 65, null], "600 K": [494, 301, 112, null], "900 K": [316, 331, 146, null]}, "seebeck_coefficient_with_scattering_by_density_of_states_microvolt_per_K": {"300 K": [381, 195, 55, null], "600 K": [467, 274, 94, null], "900 K": [384, 309, 121, null]}, "seebeck_coefficient_by_axis_microvolt_per_K": {"best conducting": {"300 K": [426, 233, 65, null], "600 K": [494, 301, 112, null], "900 K": [323, 330, 143, null]}, "second": {"300 K": [425, 232, 66, null], "600 K": [498, 303, 116, null], "900 K": [410, 342, 156, null]}, "third": {"300 K": [387, 194, null, null], "600 K": [null, null, null, null], "900 K": [-320, null, null, null]}}, "conductivity_over_relaxation_time_1e18_per_ohm_m_s": {"300 K": [0.1, 1.0, 9.4, null], "600 K": [0.096, 0.95, 8.8, null], "900 K": [0.19, 0.9, 8.1, null]}, "conductivity_over_relaxation_time_by_axis_1e18_per_ohm_m_s": {"best conducting": {"300 K": [0.24, 2.4, 22, null], "600 K": [0.22, 2.2, 21, null], "900 K": [0.45, 2.1, 19, null]}, "second": {"300 K": [0.064, 0.63, 5.9, null], "600 K": [0.06, 0.6, 5.6, null], "900 K": [0.11, 0.57, 5.3, null]}, "third": {"300 K": [0.0055, 0.05, null, null], "600 K": [null, null, null, null], "900 K": [0.022, null, null, null]}}, "undoped_seebeck_coefficient_microvolt_per_K": {"300 K": 498, "600 K": 278, "900 K": 209}, "undoped_seebeck_coefficient_with_scattering_by_density_of_states_microvolt_per_K": {"300 K": 737, "600 K": 444, "900 K": 345}, "undoped_seebeck_coefficient_by_axis_microvolt_per_K": {"best conducting": {"300 K": 555, "600 K": 306, "900 K": 221}, "second": {"300 K": 811, "600 K": 474, "900 K": 365}, "third": {"300 K": -873, "600 K": -560, "900 K": -421}}, "undoped_conductivity_over_relaxation_time_1e18_per_ohm_m_s": {"300 K": 7.5e-06, "600 K": 0.011, "900 K": 0.16}, "undoped_conductivity_over_relaxation_time_by_axis_1e18_per_ohm_m_s": {"best conducting": {"300 K": 1.7e-05, "600 K": 0.025, "900 K": 0.36}, "second": {"300 K": 4e-06, "600 K": 0.0059, "900 K": 0.084}, "third": {"300 K": 1.6e-06, "600 K": 0.0022, "900 K": 0.028}}, "undoped_carriers_of_each_sign_per_cm3": {"300 K": 52000000000000.0, "600 K": 8.2e+16, "900 K": 1.3e+18}, "fermi_level_below_the_valence_band_top_eV": {"300 K": [-0.06, 0.0, 0.13, null], "600 K": [-0.18, -0.05, 0.12, null], "900 K": [-0.26, -0.13, 0.09, null]}, "conductivity_mass_in_electron_masses": {"300 K": [0.28, 0.28, 0.3, null], "600 K": [0.3, 0.3, 0.32, null], "900 K": [0.32, 0.32, 0.35, null]}, "seebeck_mass_in_electron_masses": {"300 K": [0.59, 0.59, 0.48, null], "600 K": [0.52, 0.51, 0.45, null], "900 K": [0.47, 0.46, 0.42, null]}, "highest_power_factor_over_relaxation_time_1e10_W_per_m_K2_s": {"300 K": 6.5, "600 K": 13, "900 K": 18}, "doping_at_that_power_factor_per_cm3": {"300 K": 3e+19, "600 K": 5e+19, "900 K": 7e+19}, "seebeck_coefficient_at_that_power_factor_microvolt_per_K": {"300 K": 152, "600 K": 170, "900 K": 174}, "gap_of_these_bands_eV": 0.65}, "ground_state": {"method": "r²SCAN", "program": "dft", "energy_above_hull_meV_per_atom": 52, "magnetic_order": "none"}, "notes_on_the_results": {"notes": ["The bands are r²SCAN's, corrected by a fit to HSE06's own levels at 36 k-points. Near the edges the fit misses a point that is left out of it by about 3 meV, on average.", "The bands have a gap of 0.65 eV, against a gap of 0.25 eV in r²SCAN with spin–orbit coupling. HSE06 was made self-consistent on a thin k-mesh, which can widen a narrow gap by about 0.05 eV.", "Within 0.3 eV of their top, the valence bands have maxima at Γ (one valley).", "The sums count the calculated bands' states within 1.2 eV of the band edges, with BoltzTraP2's limit on the Fermi function's argument (fd._FD_XMAX) set to 60. For the second set, our script finds the mean squared velocity at each energy in bins of 0.005 meV, on up to eight randomly shifted k-meshes.", "BoltzTraP2 interpolated the bands from 2,707 k-points that symmetry leaves distinct, and misses further points near the edges by about 1 meV. The crystal's lattice planes lie up to 9.5 Å apart, so each k-point near a band edge was put on a line of 16 across the zone, at right angles to those planes. As a check, the sums were repeated with lines of half as many, and with a Fourier series that is smoother from one line to the next, each time with other random shifts. That changes the given tables of Seebeck coefficients and conductivities by 5% or less, with a coefficient's size taken as at least 86 μV/K and at most 500. The values along an axis are null wherever it conducts under 2% as well as the best, since the fit's errors of a few meV can exceed the bands' own dispersion along it.", "The undoped crystal's own electrons and holes change the coefficient by 10 μV/K or more up to 10¹⁸ per cm³ at 900 K, and the second set's often at heavier doping and lower temperature too. Those values hang on the gap, and on giving electrons and holes the same relaxation time.", "The undoped values hang on the gap, and the coefficient above all on the assumption that electrons and holes have the same relaxation time. At 300 and 600 K they hold only for a perfect crystal, since a real one's defects can outnumber so few carriers.", "A Seebeck coefficient is also null where the Fermi level would lie over 0.5 eV beyond the gap, which wasn't calculated.", "The values without an axis are for grains of all orientations side by side. In so low a symmetry the axes are the conductivity's principal ones, which are found anew at each doping and temperature. It can conduct under 5% as well along the third as it does at best, so the coefficient there is of little use, and a few carriers of the other sign can set it."]}, "run_times": {"this_property": ["r²SCAN+SOC single point with band energies, 10 runs (12 atoms, 80 k-points): from 19 s (bands at 6 k-points) to 67 s (bands at 96 k-points) on 16 vCPUs, summing to 6.1 min.", "Gaussian-process model of a hybrid's correction to the bands, 3 runs: 1 to 2 s each on 4 vCPUs (AMD EPYC), summing to 4 s.", "HSE06+SOC single point with band energies, 2 runs (12 atoms, 15 k-points, light settings): 1.9 min (bands at 12 k-points) and 3.1 min (bands at 18 k-points) on 16 vCPUs.", "r²SCAN+SOC single point with band energies, 22 runs (12 atoms, 80 k-points): from 62 s (bands at 97 k-points) to 2.9 min (bands at 96 k-points) on 16 vCPUs (Intel Xeon), summing to 43 min.", "BoltzTraP2, band interpolation and Boltzmann transport (12 atoms, 7 bands, 2,707 irreducible k-points): 2.3 min on 16 vCPUs (AMD EPYC).", "BoltzTraP2, band interpolation and Boltzmann transport, 2 runs (12 atoms, 7 bands): 66 s (2,707 irreducible k-points) and 67 s (1,365 irreducible k-points) on 4 vCPUs (AMD EPYC).", "BoltzTraP2, band interpolation and search for valleys (12 atoms, 7 bands, 590 irreducible k-points): 20 s on 4 vCPUs (AMD EPYC).", "Together these used 15 vCPU-hours."]}}